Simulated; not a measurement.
{"material": "amorphous Sb₂₂Ge₈S₇₀", "nominal_atomic_percent": {"Ge": 8.0, "S": 70.0, "Sb": 22.0}, "how_its_cells_were_made": "A learned potential (a NEP) cooled 6 melts of about 100 atoms (starting temperature 1200 K) at 0.7 K/ps, under 0.3 GPa, and another, PET-MAD, annealed them. VASP, in r²SCAN+rVV10 without spin, then relaxed each glass's atoms and volume at 0 K. The melts were cooled under a load, which was chosen to bring six trial glasses near their measured densities. So fast a quench leaves more disorder than a real glass has, and the composition may really crystallise or unmix.", "cell": "Number 2 of 6. One cell's values scatter about the glass's.", "atoms_in_the_cell": {"Ge": 8, "S": 70, "Sb": 22}, "structure": {"method": "A learned potential's quench, last relaxed in r²SCAN+rVV10 by our DFT code.", "cubic_cell_side_angstrom": 14.173, "positions_angstrom": {"Ge": [[4.1, 11.61, 13.37], [3.68, 11.98, 4.8], [8.31, 8.9, 8.37], [1.39, 4.67, 13.82], [1.16, 11.24, 12.99], [1.55, 5.29, 7.26], [9.89, 5.28, 3.41], [6.66, 10.21, 11.25]], "S": [[5.72, 2.14, 12.58], [9.62, 2.77, 13.44], [0.94, 3.32, 8.11], [12.1, 5.33, 7.84], [11.85, 4.31, 11.36], [5.28, 11.94, 11.48], [13.44, 0.06, 4.71], [13.56, 8.78, 7.92], [11.92, 1.87, 9.07], [8.04, 9.9, 12.98], [11.87, 14.05, 13.78], [5.52, 2.46, 5.03], [10.01, 0.91, 2.16], [10.14, 4.22, 10.43], [8.62, 3.42, 11.83], [5.76, 8.19, 11.13], [13.65, 5.1, 0.76], [4.81, 4.83, 2.37], [0.39, 8.11, 11.82], [13.8, 10.86, 0.47], [0.65, 2.81, 3.52], [2.83, 9.77, 13.24], [0.83, 0.75, 3.54], [5.18, 0.85, 14.08], [7.79, 14.09, 10.52], [9.93, 9.74, 7.0], [4.87, 3.98, 12.98], [9.8, 13.81, 11.04], [1.2, 4.62, 11.61], [12.65, 12.24, 8.18], [10.26, 1.5, 5.9], [7.96, 4.4, 7.15], [0.63, 5.98, 5.37], [4.24, 1.65, 8.35], [11.8, 4.57, 4.22], [6.63, 7.98, 7.19], [8.28, 3.73, 3.55], [11.23, 8.36, 13.66], [6.7, 9.53, 2.89], [11.11, 9.17, 10.65], [6.29, 1.44, 1.56], [2.13, 2.64, 0.22], [13.89, 0.43, 6.67], [10.22, 11.39, 1.24], [2.11, 11.85, 3.15], [5.33, 11.9, 1.04], [7.76, 1.27, 8.98], [2.62, 13.33, 6.22], [7.33, 0.13, 7.31], [5.72, 12.8, 4.37], [8.98, 6.91, 4.59], [9.37, 12.55, 4.77], [1.72, 8.62, 2.71], [12.9, 2.43, 10.71], [6.25, 7.13, 0.39], [4.93, 10.12, 2.1], [1.18, 0.3, 9.82], [4.22, 10.02, 5.67], [10.13, 5.81, 1.27], [7.7, 10.81, 9.36], [0.29, 1.73, 0.03], [3.69, 4.88, 6.78], [12.43, 8.44, 2.9], [0.1, 11.13, 11.04], [8.96, 7.12, 9.5], [2.37, 13.06, 13.43], [1.1, 10.21, 3.87], [2.65, 6.43, 0.04], [1.6, 6.84, 8.84], [2.64, 13.03, 9.95]], "Sb": [[4.39, 2.46, 2.85], [9.43, 0.26, 13.42], [13.41, 7.04, 9.75], [11.66, 13.25, 1.95], [7.02, 5.27, 5.05], [4.21, 13.37, 8.08], [6.88, 5.98, 8.68], [13.08, 2.93, 1.73], [7.67, 7.46, 12.62], [9.72, 13.55, 7.02], [6.58, 10.64, 5.16], [11.73, 10.07, 8.63], [12.4, 6.52, 5.78], [3.28, 2.48, 6.28], [13.0, 2.83, 6.92], [8.61, 0.72, 4.22], [6.51, 4.68, 0.6], [13.26, 13.31, 10.42], [10.25, 8.25, 1.76], [14.05, 8.22, 1.06], [2.43, 6.78, 11.7], [11.49, 10.78, 13.32]]}}, "density": {"method": "The volume that VASP's r²SCAN+rVV10 gave after the learned potential's quench.", "known_error": "It was about 4% under the measured density in 32 chalcogenide glasses and films.", "g_per_cm3": 3.21}, "thermal_conductivity": {"method": "Calculated by the harmonic theory of Allen and Feldman, in r²SCAN+rVV10 without spin, by our plane-wave PAW DFT code. That relaxed the cell's atoms again at its volume, to 0.003 eV/Å, and found its force constants by perturbation theory, at 300 eV and Γ. They were interpolated to 4×4×4 wavevectors, with the long-ranged forces of the Born charges. A mode's diffusivity sums its couplings to the others by the heat flux, and we gave that sum's delta function a Gaussian's standard deviation of 0.54 meV, which is four spacings of the lower half of the modes. The modes have Bose–Einstein statistics, and the structure is frozen at every temperature. Anharmonicity, the long free paths of sound waves, any electrons' heat and a film's interfaces are left out.", "known_error": "It usually reads low, and it failed its check on changes. For about 35 chalcogenide glasses and films at room temperature, it gave a median of about 0.75 of the measured value, and 0.6 to 1.15 for eight in ten. Most bulk selenides read about 0.7, as did Ge₂Sb₂Te₅, the best-measured film, while one laboratory's films and two Te-rich glasses mostly read high. It followed the changes among bulk Ge–Ga–Se glasses, but among like tellurides it did worse than assuming none. Other temperatures are unchecked, and many such glasses soften or crystallise below 600 K.", "at_300_k_w_per_m_k": 0.165, "along_x_y_and_z_at_300_k_w_per_m_k": [0.155, 0.154, 0.186], "by_temperature_w_per_m_k": {"100 K": 0.138, "150 K": 0.152, "200 K": 0.159, "250 K": 0.163, "300 K": 0.165, "400 K": 0.167, "500 K": 0.169, "600 K": 0.169}}, "dielectric_response": {"method": "Perturbation theory in r²SCAN+rVV10 by our DFT code, on one shifted k-point, with the ions' part from the harmonic modes at Γ. One soft mode can dominate that part in a cell.", "known_error": "These weren't checked against measurements, and defect levels in a quenched cell's gap can inflate them. In 99 chalcogenide cells the electronic constant was a median 6% above that of a method in VASP, and the static one 9%.", "electronic_dielectric_constant": 5.97, "static_dielectric_constant": 12.3, "mean_born_charges_e": {"Ge": 2.71, "S": -1.19, "Sb": 2.81}}, "run_times": ["r²SCAN+rVV10 relaxation, perturbation theory with a field and Allen–Feldman sums in our DFT code (100 atoms): 721 s on 16 vCPUs (AMD EPYC)."]}